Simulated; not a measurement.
{"formula": "Y4Fe4Al", "space_group": "C2/m", "property": "plasma frequency and Fermi velocity", "method": {"name": "r²SCAN", "program": "The DFT code and BoltzTraP2 26.3.1", "known_error": "In our tests on 28 metals, its plasma frequencies missed the measured ones by 13% in the median and were mostly too high, most of all in the magnets Fe and FeSn, at 1.7 and 2.6 times the measured."}, "notes": ["BoltzTraP2 interpolated the bands from 8992 irreducible k-points. The sums over the Fermi surface are at 300 K, without spin–orbit coupling. The plasma frequency is Drude's, unscreened. All electrons are taken to have one mean free path λ, which isn't calculated. Correlations that make electrons heavier are left out.", "These are the figures of the magnetic order that is given, and can change much with that order.", "The remaining notes are on the crystal's structure and ground state.", "r²SCAN puts the magnetic metals Cr, Fe and Co too low in energy beside many of their compounds, so one that has been made can seem unstable, most of all where that element is among its competing phases.", "r²SCAN can give a metal moments that are too large, or that the real one lacks, and can choose the wrong order."], "values": {"plasma_frequency_eV": 1.36, "rms_fermi_velocity_1e5_m_per_s": 1.79, "resistivity_times_mean_free_path_1e-16_ohm_m2": 53.3, "lowest_plasma_frequency_eV": 1.14, "highest_plasma_frequency_eV": 1.45, "resistivity_times_mean_free_path_along_best_axis_1e-16_ohm_m2": 46.8, "resistivity_times_mean_free_path_along_worst_axis_1e-16_ohm_m2": 71.9}, "structure": {"cell": {"a": 10.561, "b": 4.217, "c": 9.021, "beta": 110.01}, "sites": [["Y", "4i", 0.112, 0, 0.3814], ["Y", "4i", 0.2377, 0, 0.8406], ["Fe", "4i", 0.4102, 0, 0.3809], ["Fe", "4i", 0.4693, 0, 0.1398], ["Al", "2a", 0, 0, 0]], "relaxed_in": "r²SCAN", "starting_structure": "a calculated one from the Open Quantum Materials Database"}, "ground_state": {"method": "r²SCAN", "program": "dft", "energy_above_hull_meV_per_atom": 124, "magnetic_order": "antiferromagnetic"}, "notes_on_the_results": {"notes": ["The plasma frequency is 1.14 eV at 19° from the normal to the ab plane and 1.45 across that direction, with a root mean square of 1.36. On their own k-mesh, these sums have 0.46 states per eV and atom at the Fermi level.", "The resistivity times λ is 46.8 × 10⁻¹⁶ Ω m² at 10° from a, 47.6 along b and 71.9 at 10° from the normal to the ab plane, with a harmonic mean of 53.3."]}, "run_times": {"this_property": ["r²SCAN single point with band energies, 42 runs (18 atoms, 288 k-points, spin-polarised): from 49 s (bands at 59 k-points) to 2.3 min (bands at 320 k-points) on 16 vCPUs (AMD EPYC), summing to 69 min.", "BoltzTraP2, band interpolation and Boltzmann transport, 4 runs (18 atoms): from 4 s (20 bands, 59 irreducible k-points) to 10 s (22 bands, 1,176 irreducible k-points) on 4 vCPUs (Intel Xeon), summing to 25 s.", "BoltzTraP2, band interpolation and Boltzmann transport, 2 runs (18 atoms, 22 bands): 31 s (3,200 irreducible k-points) and 4.0 min (8,992 irreducible k-points) on 32 vCPUs (AMD EPYC).", "Together these used 21 vCPU-hours."]}}